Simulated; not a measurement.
{"series": "OH* → H* + O* on RhAl(110)", "what_changes": "the layer that covers the face", "about": "These values are gathered from the members' own records, and the series may have further members that aren't given here. A pair of members is compared in the methods that have both. The methods disagree on it if two put it in opposite orders, each by more than any stated margin, and it's otherwise too close to tell if one is within that margin. Signs are counted likewise. A percentage is null where the mean size is within the margin. Agreement between methods doesn't show that they're right.", "quantities": [{"quantity": "the top above the reactants, in eV", "methods_and_checks": ["Plane-wave PAW DFT. rev-vdW-DF2 made the structures and vibrations, from starts that learned potentials proposed, and r²SCAN+rVV10, optB88-vdW and RPBE are single points on those structures. optB88-vdW is close kin to rev-vdW-DF2, so their agreement shows little. RPBE has no dispersion, so it binds large fragments too weakly, to the slab and to each other. A star marks what is adsorbed. Energies are electronic, with no zero-point energy unless they say so. PET-MAD ran with D3 dispersion. A covered cell keeps its whole layer, and no barrier to getting through that is counted. Against 15 barriers of small molecules on Ru, Rh, Ir and NiAl, derived from measurements (three are those of functionals that match molecular beams, one of them RPBE), the mean absolute error was 0.41 eV (46% of the mean size) in rev-vdW-DF2, 0.50 (55%) in r²SCAN+rVV10, 0.35 (39%) in optB88-vdW and 0.16 (18%) in RPBE. On average rev-vdW-DF2 put the 7 from the gas 0.56 eV (77%) too low, the 5 splittings on the surface 0.29 eV (31%) too low and the 3 recombinations 0.28 eV (22%) too high. In rev-vdW-DF2, 29 differences between them of over 0.2 eV (0.87 on average) were 58% off, and 86% had the right sign. So rev-vdW-DF2 missed our pass mark (0.2 eV and 25%, with differences under 50% off and 85% right in sign). RPBE met it. Trends between faces are barely tested. No measured case had a halogen, a precursor or a large ligand, or was on Mo or a silicide. That check is of clean faces. Among spectators only two values were checked, water's binding among O on Ru and CO's barrier to burning among O on Rh (with 0.44 of a layer, against the measured 0.5), and the mean absolute error was 0.18 eV (20% of the mean size) in rev-vdW-DF2, 0.33 (37%) in r²SCAN+rVV10, 0.18 (21%) in optB88-vdW and 0.27 (30%) in RPBE. These are too few for a pass."], "members": [{"member": "none", "rev-vdW-DF2": 0.84, "r²SCAN+rVV10": 0.89, "optB88-vdW": 0.85, "RPBE": 0.87}, {"member": "Al(CH3)*, 6 in the cell, or 5.9 a nm²", "note": "On the lowest proposed path DFT couldn't converge this step's saddle, so the barrier is only an estimate, which may be too high or too low. Its own record lists doubts. ", "rev-vdW-DF2": 1.63, "r²SCAN+rVV10": 1.6, "optB88-vdW": 1.76, "RPBE": 1.99}, {"member": "O*, 9 in the cell, or 8.9 a nm²", "note": "Its own record lists doubts. ", "rev-vdW-DF2": 1.6, "r²SCAN+rVV10": 1.87, "optB88-vdW": 1.33, "RPBE": 1.78}], "agreement": {"margin": 0.05, "all methods but RPBE": {"on_each_member's_sign": {"agree": 3, "disagree": 0}, "on_each_pair's_order": {"agree": 2, "disagree": 1}}, "all methods": {"on_each_member's_sign": {"agree": 3, "disagree": 0}, "on_each_pair's_order": {"agree": 2, "disagree": 1}}, "r²SCAN+rVV10 against rev-vdW-DF2": {"on_each_member's_sign": {"agree": 3, "disagree": 0}, "on_each_pair's_order": {"agree": 2, "disagree": 0, "too_close_to_tell": 1}, "mean_difference": 0.0967, "mean_absolute_difference_as_percent_of_the_mean_size": 8.6, "mean_absolute_difference_in_changes_between_members_as_percent_of_their_mean_size": 38.0}, "optB88-vdW against rev-vdW-DF2": {"on_each_member's_sign": {"agree": 3, "disagree": 0}, "on_each_pair's_order": {"agree": 2, "disagree": 0, "too_close_to_tell": 1}, "mean_difference": -0.0433, "mean_absolute_difference_as_percent_of_the_mean_size": 10.1, "mean_absolute_difference_in_changes_between_members_as_percent_of_their_mean_size": 50.6}, "RPBE against rev-vdW-DF2": {"on_each_member's_sign": {"agree": 3, "disagree": 0}, "on_each_pair's_order": {"agree": 2, "disagree": 0, "too_close_to_tell": 1}, "mean_difference": 0.19, "mean_absolute_difference_as_percent_of_the_mean_size": 14.0, "mean_absolute_difference_in_changes_between_members_as_percent_of_their_mean_size": 41.8}}}]}